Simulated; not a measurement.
{"series": "Permittivity and gap: anatase TiO₂ with 3 M for Ti in 8 formula units, with its cations in a quasi-random order, stress-free", "what_changes": "M", "about": "These values are gathered from the members' own records, and the series may have further members that aren't given here. A pair of members is compared in the methods that have both. The methods disagree on it if two put it in opposite orders, each by more than any stated margin, and it's otherwise too close to tell if one is within that margin. Signs are counted likewise. A percentage is null where the mean size is within the margin. Agreement between methods doesn't show that they're right.", "quantities": [{"quantity": "1000 over the mean static permittivity", "methods_and_checks": ["DFT in VASP at 0 K, in small ordered cells, from structures that the learned potential PET-MAD proposed. Each functional has its own relaxations. A ferroelectric cell's permittivity is that of one frozen domain. So a dopant or strain that makes it more polar can lower it here, and yet raise it at room temperature, by bringing the Curie point nearer. No such permittivity has a check against measurements. Of the checks against measurements that bear on such cells, r²SCAN+rVV10 passed 1 and missed 3, as the members' records say. It missed the check of changes with doping and alloying. A doped cell is one arrangement in one shape of cell, either of which can decide the sign of a change."], "members": [{"member": "Ce", "note": "By formal charges, its ions' shifts give a polarisation in µC/cm² of 24.2 in r²SCAN+rVV10 and 24.7 in PBEsol. The anatase cell is at the edge of what counts as that phase, since in r²SCAN+rVV10 and PBEsol its bonds or its shape have changed by more than the search itself allowed. Its own record lists a doubt.", "PBEsol": 25.0}, {"member": "Ge", "r²SCAN+rVV10": 41.0, "PBEsol": 38.7, "LDA": 42.5}, {"member": "Hf", "note": "By formal charges, its ions' shifts give a polarisation in µC/cm² of 0.6 in r²SCAN+rVV10, 1.2 in PBEsol and 0.4 in the LDA. Its own record lists a doubt.", "r²SCAN+rVV10": 10.7, "PBEsol": 7.9, "LDA": 18.1}, {"member": "Si", "r²SCAN+rVV10": 40.3, "PBEsol": 38.3, "LDA": 41.7}, {"member": "Sn", "r²SCAN+rVV10": 28.7, "PBEsol": 25.1, "LDA": 33.8}, {"member": "Te", "note": "By formal charges, its ions' shifts give a polarisation in µC/cm² of 12 in r²SCAN+rVV10, 9.2 in PBEsol and 12.3 in the LDA. Its own record lists a doubt.", "r²SCAN+rVV10": 30.6, "PBEsol": 28.9, "LDA": 32.2}, {"member": "Zr", "note": "By formal charges, its ions' shifts give a polarisation in µC/cm² of 1.7 in r²SCAN+rVV10, 2 in PBEsol and 0.7 in the LDA. Its own record lists a doubt.", "r²SCAN+rVV10": 11.4, "PBEsol": 11.9, "LDA": 15.1}], "agreement": {"margin": 0.5, "all methods": {"on_each_member's_sign": {"agree": 6, "disagree": 0}, "on_each_pair's_order": {"agree": 12, "disagree": 2, "too_close_to_tell": 1}}, "r²SCAN+rVV10 against PBEsol": {"on_each_member's_sign": {"agree": 6, "disagree": 0}, "on_each_pair's_order": {"agree": 14, "disagree": 0, "too_close_to_tell": 1}, "mean_difference": 1.98, "mean_absolute_difference_as_percent_of_the_mean_size": 8.6, "mean_absolute_difference_in_changes_between_members_as_percent_of_their_mean_size": 10.2}, "LDA against PBEsol": {"on_each_member's_sign": {"agree": 6, "disagree": 0}, "on_each_pair's_order": {"agree": 12, "disagree": 2, "too_close_to_tell": 1}, "mean_difference": 5.43, "mean_absolute_difference_as_percent_of_the_mean_size": 21.6, "mean_absolute_difference_in_changes_between_members_as_percent_of_their_mean_size": 21.8}}}, {"quantity": "the permittivity between fields of ±1 MV/cm along the most polarisable axis", "methods_and_checks": ["DFT in VASP at 0 K, in small ordered cells, from structures that the learned potential PET-MAD proposed. Each functional has its own relaxations. Of the checks against measurements that bear on such cells, r²SCAN+rVV10 passed none and missed 1, as the members' records say. A doped cell is one arrangement in one shape of cell, either of which can decide the sign of a change."], "members": [{"member": "Ce", "note": "The anatase cell is at the edge of what counts as that phase, since in r²SCAN+rVV10 and PBEsol its bonds or its shape have changed by more than the search itself allowed. Its own record lists a doubt.", "PBEsol": 51.4}, {"member": "Ge", "r²SCAN+rVV10": 26.6, "PBEsol": 28.3, "LDA": 25.4}, {"member": "Hf", "note": "Its own record lists a doubt.", "r²SCAN+rVV10": 69.0, "PBEsol": 76.0, "LDA": 57.3}, {"member": "Si", "r²SCAN+rVV10": 26.6, "PBEsol": 27.7, "LDA": 25.1}, {"member": "Sn", "r²SCAN+rVV10": 40.8, "PBEsol": 46.0, "LDA": 35.0}, {"member": "Te", "note": "Its own record lists a doubt.", "r²SCAN+rVV10": 48.7, "PBEsol": 47.9, "LDA": 41.8}, {"member": "Zr", "note": "The field switches it in r²SCAN+rVV10 and PBEsol. Its own record lists a doubt.", "r²SCAN+rVV10": 77.7, "PBEsol": 81.8, "LDA": 63.3}], "agreement": {"margin": 1.9, "all methods": {"on_each_member's_sign": {"agree": 6, "disagree": 0}, "on_each_pair's_order": {"agree": 13, "disagree": 0, "too_close_to_tell": 2}}, "r²SCAN+rVV10 against PBEsol": {"on_each_member's_sign": {"agree": 6, "disagree": 0}, "on_each_pair's_order": {"agree": 13, "disagree": 0, "too_close_to_tell": 2}, "mean_difference": -3.05, "mean_absolute_difference_as_percent_of_the_mean_size": 6.5, "mean_absolute_difference_in_changes_between_members_as_percent_of_their_mean_size": 12.9}, "LDA against PBEsol": {"on_each_member's_sign": {"agree": 6, "disagree": 0}, "on_each_pair's_order": {"agree": 13, "disagree": 0, "too_close_to_tell": 2}, "mean_difference": -9.97, "mean_absolute_difference_as_percent_of_the_mean_size": 19.4, "mean_absolute_difference_in_changes_between_members_as_percent_of_their_mean_size": 31.8}}}, {"quantity": "the gap, in eV", "methods_and_checks": ["DFT in VASP at 0 K, in small ordered cells, from structures that the learned potential PET-MAD proposed. Each functional has its own relaxations, but for the hybrids and any G₀W₀, which are on the r²SCAN+rVV10 structures. Of the checks against measurements that bear on such cells, HSE06 passed 1 and missed none, as the members' records say. A doped cell is one arrangement in one shape of cell, either of which can decide the sign of a change."], "members": [{"member": "Ce", "note": "The anatase cell is at the edge of what counts as that phase, since in r²SCAN+rVV10 and PBEsol its bonds or its shape have changed by more than the search itself allowed. Its own record lists a doubt.", "r²SCAN+rVV10": 1.33, "PBEsol": 1.17, "HSE06": 2.71}, {"member": "Ge", "r²SCAN+rVV10": 2.71, "PBEsol": 2.33, "LDA": 2.31, "HSE06": 3.97, "dielectric-dependent hybrid": 4.01}, {"member": "Hf", "note": "Its own record lists a doubt.", "r²SCAN+rVV10": 2.65, "PBEsol": 2.28, "LDA": 2.25, "HSE06": 3.82, "dielectric-dependent hybrid": 3.9}, {"member": "Si", "r²SCAN+rVV10": 2.42, "PBEsol": 2.03, "LDA": 1.99, "HSE06": 3.65, "dielectric-dependent hybrid": 3.74}, {"member": "Sn", "r²SCAN+rVV10": 2.78, "PBEsol": 2.4, "LDA": 2.4, "HSE06": 3.98, "dielectric-dependent hybrid": 4.1}, {"member": "Te", "note": "Its own record lists a doubt.", "r²SCAN+rVV10": 2.82, "PBEsol": 2.31, "LDA": 2.27, "HSE06": 3.88, "dielectric-dependent hybrid": 3.93}, {"member": "Zr", "note": "Its own record lists a doubt.", "r²SCAN+rVV10": 2.66, "PBEsol": 2.3, "LDA": 2.24, "HSE06": 3.82, "dielectric-dependent hybrid": 3.86}], "agreement": {"margin": 0.02, "all methods": {"on_each_member's_sign": {"agree": 7, "disagree": 0}, "on_each_pair's_order": {"agree": 15, "disagree": 2, "too_close_to_tell": 4}}, "PBEsol against r²SCAN+rVV10": {"on_each_member's_sign": {"agree": 7, "disagree": 0}, "on_each_pair's_order": {"agree": 17, "disagree": 1, "too_close_to_tell": 3}, "mean_difference": -0.364, "mean_absolute_difference_as_percent_of_the_mean_size": 14.7, "mean_absolute_difference_in_changes_between_members_as_percent_of_their_mean_size": 21.3}, "HSE06 against r²SCAN+rVV10": {"on_each_member's_sign": {"agree": 7, "disagree": 0}, "on_each_pair's_order": {"agree": 17, "disagree": 2, "too_close_to_tell": 2}, "mean_difference": 1.21, "mean_absolute_difference_as_percent_of_the_mean_size": 48.7, "mean_absolute_difference_in_changes_between_members_as_percent_of_their_mean_size": 23.2}, "LDA against r²SCAN+rVV10": {"on_each_member's_sign": {"agree": 6, "disagree": 0}, "on_each_pair's_order": {"agree": 11, "disagree": 2, "too_close_to_tell": 2}, "mean_difference": -0.43, "mean_absolute_difference_as_percent_of_the_mean_size": 16.1, "mean_absolute_difference_in_changes_between_members_as_percent_of_their_mean_size": 39.3}, "dielectric-dependent hybrid against r²SCAN+rVV10": {"on_each_member's_sign": {"agree": 6, "disagree": 0}, "on_each_pair's_order": {"agree": 12, "disagree": 2, "too_close_to_tell": 1}, "mean_difference": 1.25, "mean_absolute_difference_as_percent_of_the_mean_size": 46.8, "mean_absolute_difference_in_changes_between_members_as_percent_of_their_mean_size": 59.8}}}]}